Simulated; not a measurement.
{"formula": "Sm5Tl3", "space_group": "I4/mcm", "property": "phonon-limited electrical resistivity", "method": {"name": "An attempt at harmonic phonons and their coupling to each spin's electrons by linear response in PBEsol, without spin–orbit coupling", "program": "our DFT code", "known_error": "It leaves out magnons and disorder of the spins, and in our tests it gave 0.24 to 0.79 times the measured resistivities of seven magnets that are ordered at 300 K, and Fe's current a polarisation of 21%, against 77% measured in a film (arXiv:2412.20531), but no crystal in those tests has 4f moments."}, "notes": ["It's in PBEsol since we don't run r²SCAN's linear response on magnets.", "The remaining notes are on the crystal's structure and ground state.", "Sm is calculated as trivalent, with its 4f electrons held in the core, so their moment and levels are left out. Its PAW file is pslibrary's, regenerated with an added f projector that was set by agreement with VASP.", "The ground state's values with spin–orbit coupling are our DFT code's without it, plus the changes that VASP finds in r²SCAN, since our DFT code can't add it with our PAW files that hold 4f electrons in the core."], "caution": "The crystal's structure or ground state is in some doubt; see the notes after the results.", "values": {"resistivity_300K_microohm_cm": null}, "structure": {"cell": {"a": 12.39, "c": 6.23}, "sites": [["Sm", "4b", 0, 0.5, 0.25], ["Sm", "16k", 0.0851, 0.217, 0], ["Tl", "4a", 0, 0, 0.25], ["Tl", "8h", 0.1599, 0.6599, 0]], "relaxed_in": "r²SCAN", "starting_structure": "a calculated one from the Materials Project"}, "ground_state": {"method": "r²SCAN", "program": "our DFT code", "energy_above_hull_meV_per_atom": 0, "magnetic_order_without_4f_moments": "ferromagnetic", "kind_of_order_is_decided_in_this_method": false}, "notes_on_the_results": {"notes": ["No value is given. PBEsol loses its moments, so the response would be of another state than the ground state's. Either state may be the real one.", "The remaining notes are on the crystal's structure and ground state.", "Learned potentials relaxed some other structures of this formula and put them higher, and DFT didn't calculate them, so one may still be lower.", "The magnetic order is undecided, since the lowest states are too close to rank with confidence. DFT often gives a metal weak moments, outside its 4f shells, that the real one lacks, so this one's may not be real. In the real crystal, ordered 4f spins can induce such weak moments, and set their order."]}, "run_times": {"this_property": ["Our DFT code, PBEsol single point, 2 runs (16 atoms): 13 s (24 k-points, spin-polarised) and 17 s (192 k-points) on 4 vCPUs (AMD EPYC).", "Our DFT code, PBEsol single point (16 atoms, 192 k-points, spin-polarised): 32 s on 16 vCPUs (Intel Xeon).", "Our DFT code, PBEsol relaxation (16 atoms, 81 k-points, 6 steps): 30 s on 16 vCPUs (AMD EPYC).", "Together these used 19 vCPU-minutes."]}}